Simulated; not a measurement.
{"formula": "Li4Ag3CaF12", "space_group": "Im-3", "property": "magnetic ground state among collinear orders", "method": {"name": "r²SCAN", "program": "dft", "known_error": "On insulators without a U in our tests, it told rightly whether a magnet has a net moment or is an antiferromagnet in 124 of 135, missed measured ordered moments by 0.4 μB on average, and gave an order to 9 of 22 that really have none. Its competing phases and elements may have used any of our builds. Put on one zero, their energies agreed within 0.13 meV per atom in nine of ten, but about one magnetic run in fifty ended in another state."}, "notes": ["The moments are spins alone, and a site's is that within a sphere whose radius is about 0.4 of its atom's shortest bond."], "caution": "Some of these results are doubtful; see the notes after them.", "values": {"magnetic_order": "ferromagnetic", "kind_of_order_is_decided_in_this_method": false, "net_moment_μB_per_formula_unit": 3.0, "magnetisation_T": 0.16, "site_moments_μB": {"Ag": 0.57, "F": 0.1}, "list_of_orders": [{"order": "parallel spins", "energy_meV_per_magnetic_atom": 0}, {"order": "spins opposed in all of the Ag–Ag pairs at 3.77 Å and none at 5.33 Å", "energy_meV_per_magnetic_atom": 0.1}, {"order": "spins opposed in 1/6 of the Ag–Ag pairs at 3.77 Å and 1/3 at 5.33 Å", "energy_meV_per_magnetic_atom": 1.1}, {"order": "spins opposed in 2/3 of the Ag–Ag pairs at 3.77 Å and half at 5.33 Å", "energy_meV_per_magnetic_atom": 1.6}]}, "structure": {"cell": {"a": 7.538}, "sites": [["Li", "8c", 0.25, 0.25, 0.25], ["Ag", "6b", 0, 0.5, 0.5], ["Ca", "2a", 0, 0, 0], ["F", "24g", 0, 0.183, 0.29]], "relaxed_in": "r²SCAN", "starting_structure": "a calculated one from the Alexandria database"}, "ground_state": {"method": "r²SCAN", "program": "dft", "energy_above_hull_meV_per_atom": 5}, "notes_on_the_results": {"notes": ["By their coarse meshes of k-points, the list's energies can be several meV off.", "The magnetic order is undecided, since the lowest states are too close to rank with confidence. One of them has opposed spins and no net moment, and the values are for another.", "This is the lowest state found from seven collinear starts. The list's distances and energies, per Ag, are from rougher runs with fewer k-points, on the structure relaxed from parallel spins. With the full k-points, and relaxed only where that promised a gain, the best other state lies 0.1 meV per Ag higher. The list leaves out further states, from +2.0 up.", "Without a U, the gap in r²SCAN of a compound with moments on an open d shell can be several times too narrow."]}}